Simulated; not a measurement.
{"material": "amorphous Al₀.₈Ti₀.₂O₁.₆ on Si₃Ge", "family": "amorphous insulators on silicon, germanium and other cubic channels", "design": {"channel": "Si3Ge", "host": "Al", "guest": "Ti", "share": 0.2, "nitrogen": 0}, "what": "one periodic stack of amorphous Al₀.₈Ti₀.₂O₁.₆ and Si₃Ge(001), with two interfaces", "formula": "Al40Ti10Ge24O96Si64", "method": "A stack is periodic, with two abrupt interfaces on Si₃Ge(001), and has no native oxide, interlayer, hydrogen or fixed charge. The insulator has just enough extra anions to take the electrons of the faces' cut bonds. The channel is an unstrained, ordered cell of eight atoms, and not a random alloy. The insulator was melted and quenched between the faces by the learned potential PET-MAD, with every mass set to 25 u, under restraints that keep the channel whole, its back bonds free of anions, the anions apart and the film unpolarised. Then r²SCAN relaxed it for up to about eight steps at one k-point, with the channel's inner planes held, and lined up the two sides by the potentials at their atoms. The insulator's edges are medians over 6 cells of the glass alone, which PET-MAD quenched and r²SCAN relaxed. They are from PBE0 with 1/ε∞ of exact exchange, in one snapshot of PET-MAD's zero-point and 300 K vibrations. The channel's edges are HSE06's at r²SCAN's lattice, with the valence edge raised as spin–orbit coupling raises r²SCAN's. The code is our DFT code, but for the channel's lattice and spin–orbit shift and the glass's ε∞, which are VASP's.", "check_against_measurements": {"summary": "This method failed its check, against internal photoemission from one group on 12 channels and photoemission from seven groups on silicon. Between channels, a change in the insulator's conduction edge over the channel's valence edge was 0.68 eV off (root mean square), where 0.5 was allowed and predicting no change gives 0.70. A change of insulator was 0.69 eV off for electrons, against 0.64, and 0.87 for holes, against 0.92. Without silica, both were about twice as far off as predicting no change. Against internal photoemission, the conduction edges of insulators other than silica lay 0.5 eV too low on silicon, on average, and 0.5 eV too high on germanium. Barriers for holes were 0.7 eV too high on average, and Al₂O₃'s and HfO₂'s on silicon 0.9 to 2.3 eV too high. Nine of the alloy channels weren't compared, SiGe among them. The channel's gap, which the barrier for electrons subtracts, is unchecked, as are the density, the permittivity and the bonds.", "properties": {}}, "caveats": ["The potential feels no long-range field, and it sets where the ions near the interface end up, and so the interface's dipole. Melting eight pairs again in r²SCAN moved their mean barriers by up to 0.7 eV, and the standard errors leave that out.", "A stack has a gap if r²SCAN gives it over 0.3 eV at its one k-point. The others are averaged in, and the mean is unsound if they are the majority.", "By our own rule, a cell is partly crystallised if its cations' strongest Bragg peak is over half a perfect crystal's. Glassy ones have 0.15 to 0.4 of it, and some lie between.", "The hybrid's gaps of these glasses can miss those of real films by about 2 eV either way. Silica's is 9.9 eV against a measured 8.9 (Afanas'ev and Stesmans, 2000)."], "against_photoemission": "This very pair wasn't compared. In the check's Al₂O₃ on Si, the insulator's conduction edge over the channel's valence edge is 1.37 eV below the median of 4 series of measurements (whose values span 0.6 eV), and the barrier for holes is 1.87 eV above the median of 6 series of measurements (whose values span 1.0 eV). This design may miss by another amount.", "this_stack": {"electron_barrier_ev": null, "hole_barrier_ev": null, "r2scan_gap_at_one_k_point_ev": 0.271}, "mean_of_all_stacks": {"electron_barrier_ev": null, "hole_barrier_ev": null, "percent_with_a_gap": 20.0}, "partly_crystallised": false, "strongest_bragg_peak_of_the_cations": 0.232, "mean_atom_of_the_channel_faces": {"bonds_to_insulator_anions": 2.0, "bonds_to_insulator_cations": 0.062, "bonds_along_the_face": 0.0, "share_with_under_four_bonds": 0.0}, "largest_force_left_ev_angstrom": 0.061, "quench_ps": 13.8, "structure_from_learned_potential": {"lattice_angstrom": [[10.99, 0.0, 0.0], [0.0, 10.99, 0.0], [0.0, 0.0, 31.054]], "sites_fractional": [["Si", 0.0191, 0.0292, 0.4468], ["Si", 0.2383, 0.2181, 0.4414], ["Si", 0.9775, 0.4748, 0.4433], ["Si", 0.2734, 0.7716, 0.4387], ["Si", 0.4812, 0.9706, 0.4455], ["Si", 0.7698, 0.2736, 0.4399], ["Si", 0.5101, 0.5287, 0.4447], ["Si", 0.7314, 0.7205, 0.4454], ["Ge", 0.1268, 0.3685, 0.4009], ["Si", 0.3802, 0.1147, 0.3987], ["Ge", 0.119, 0.8791, 0.4012], ["Si", 0.3835, 0.6346, 0.3958], ["Ge", 0.6159, 0.377, 0.401], ["Si", 0.882, 0.1316, 0.399], ["Ge", 0.6249, 0.8669, 0.4013], ["Si", 0.8766, 0.6224, 0.4001], ["Si", 0.0022, 0.251, 0.3532], ["Ge", 0.2487, 0.9984, 0.3536], ["Si", 0.9984, 0.7499, 0.3558], ["Ge", 0.2523, 0.5008, 0.3556], ["Si", 0.4978, 0.2479, 0.3553], ["Ge", 0.753, 0.0005, 0.3564], ["Si", 0.5044, 0.7532, 0.3518], ["Ge", 0.7475, 0.5005, 0.3545], ["Si", 0.1236, 0.1264, 0.3097], ["Si", 0.3764, 0.3736, 0.3097], ["Si", 0.1236, 0.6264, 0.3097], ["Si", 0.3764, 0.8736, 0.3097], ["Si", 0.6236, 0.1264, 0.3097], ["Si", 0.8764, 0.3736, 0.3097], ["Si", 0.6236, 0.6264, 0.3097], ["Si", 0.8764, 0.8736, 0.3097], ["Si", 0.9986, 0.0014, 0.2664], ["Si", 0.2514, 0.2486, 0.2664], ["Si", 0.9986, 0.5014, 0.2664], ["Si", 0.2514, 0.7486, 0.2664], ["Si", 0.4986, 0.0014, 0.2664], ["Si", 0.7514, 0.2486, 0.2664], ["Si", 0.4986, 0.5014, 0.2664], ["Si", 0.7514, 0.7486, 0.2664], ["Ge", 0.1236, 0.3736, 0.2222], ["Si", 0.3764, 0.1264, 0.2222], ["Ge", 0.1236, 0.8736, 0.2222], ["Si", 0.3764, 0.6264, 0.2222], ["Ge", 0.6236, 0.3736, 0.2222], ["Si", 0.8764, 0.1264, 0.2222], ["Ge", 0.6236, 0.8736, 0.2222], ["Si", 0.8764, 0.6264, 0.2222], ["Si", 0.9986, 0.2486, 0.177], ["Ge", 0.2514, 0.0014, 0.177], ["Si", 0.9986, 0.7486, 0.177], ["Ge", 0.2514, 0.5014, 0.177], ["Si", 0.4986, 0.2486, 0.177], ["Ge", 0.7514, 0.0014, 0.177], ["Si", 0.4986, 0.7486, 0.177], ["Ge", 0.7514, 0.5014, 0.177], ["Si", 0.1236, 0.1264, 0.1327], ["Si", 0.3764, 0.3736, 0.1327], ["Si", 0.1236, 0.6264, 0.1327], ["Si", 0.3764, 0.8736, 0.1327], ["Si", 0.6236, 0.1264, 0.1327], ["Si", 0.8764, 0.3736, 0.1327], ["Si", 0.6236, 0.6264, 0.1327], ["Si", 0.8764, 0.8736, 0.1327], ["Si", 0.0057, 0.9956, 0.0882], ["Si", 0.2539, 0.2528, 0.0875], ["Si", 0.0013, 0.5019, 0.0863], ["Si", 0.2503, 0.7531, 0.0881], ["Si", 0.4877, 0.0079, 0.0909], ["Si", 0.7521, 0.2523, 0.0891], ["Si", 0.5012, 0.4958, 0.0887], ["Si", 0.7551, 0.7477, 0.0896], ["Ge", 0.1341, 0.3782, 0.0406], ["Si", 0.3796, 0.1339, 0.0413], ["Ge", 0.1337, 0.8784, 0.0381], ["Si", 0.3772, 0.6246, 0.0476], ["Ge", 0.6247, 0.3705, 0.0411], ["Si", 0.8856, 0.1308, 0.0485], ["Ge", 0.6115, 0.8728, 0.0538], ["Si", 0.8906, 0.6411, 0.0412], ["Si", 0.014, 0.2389, 0.001], ["Ge", 0.2348, 0.0416, 0.99], ["Si", 0.0384, 0.7348, 0.9906], ["Ge", 0.2557, 0.5251, 0.9924], ["Si", 0.5355, 0.2138, 0.9957], ["Ge", 0.7364, 0.0068, 0.0143], ["Si", 0.5128, 0.7361, 0.0068], ["Ge", 0.7318, 0.5371, 0.0011], ["O", 0.0721, 0.7025, 0.5566], ["O", 0.3936, 0.1109, 0.8529], ["O", 0.9846, 0.9152, 0.8287], ["O", 0.9509, 0.4124, 0.8837], ["O", 0.183, 0.2501, 0.8864], ["Al", 0.8551, 0.3852, 0.9271], ["O", 0.8384, 0.886, 0.7004], ["O", 0.3701, 0.2882, 0.6537], ["O", 0.5672, 0.4717, 0.7877], ["O", 0.789, 0.4861, 0.6331], ["O", 0.9786, 0.4038, 0.5795], ["Al", 0.3128, 0.3271, 0.5326], ["O", 0.4167, 0.7044, 0.7753], ["Al", 0.4589, 0.3999, 0.822], ["O", 0.9194, 0.7787, 0.7642], ["O", 0.2347, 0.2269, 0.5677], ["Al", 0.1421, 0.9678, 0.8066], ["O", 0.2998, 0.6184, 0.6923], ["O", 0.7695, 0.0763, 0.5516], ["Al", 0.8454, 0.8546, 0.9318], ["O", 0.7173, 0.9986, 0.638], ["O", 0.4164, 0.8042, 0.6043], ["O", 0.8409, 0.1986, 0.631], ["Al", 0.5483, 0.8084, 0.7764], ["Al", 0.7678, 0.7704, 0.7376], ["O", 0.4058, 0.1938, 0.7349], ["Ti", 0.1509, 0.603, 0.5204], ["O", 0.6991, 0.4258, 0.55], ["O", 0.1349, 0.6291, 0.9778], ["O", 0.9363, 0.3183, 0.9676], ["O", 0.5248, 0.9382, 0.8052], ["O", 0.7747, 0.8952, 0.9782], ["O", 0.8702, 0.3763, 0.4556], ["Al", 0.0791, 0.382, 0.6855], ["O", 0.5359, 0.9064, 0.8938], ["Al", 0.3671, 0.1457, 0.6815], ["Ti", 0.4593, 0.7776, 0.9086], ["Al", 0.6974, 0.6314, 0.5248], ["O", 0.8991, 0.7313, 0.6355], ["O", 0.6428, 0.1482, 0.7193], ["O", 0.7477, 0.2747, 0.9119], ["Al", 0.9303, 0.7322, 0.5791], ["Al", 0.1524, 0.6788, 0.6838], ["O", 0.2332, 0.9215, 0.5392], ["O", 0.5117, 0.3782, 0.8765], ["O", 0.1028, 0.1382, 0.9788], ["O", 0.3676, 0.5326, 0.8462], ["O", 0.7063, 0.2107, 0.48], ["Al", 0.7756, 0.6388, 0.6526], ["Al", 0.3767, 0.1722, 0.7966], ["O", 0.7625, 0.5385, 0.8516], ["Ti", 0.7642, 0.3388, 0.6655], ["O", 0.0552, 0.555, 0.7045], ["O", 0.0234, 0.093, 0.5729], ["Al", 0.3689, 0.5768, 0.741], ["Al", 0.4289, 0.5055, 0.8991], ["O", 0.7696, 0.7559, 0.8999], ["O", 0.6361, 0.6033, 0.4647], ["O", 0.295, 0.0387, 0.9378], ["Al", 0.5842, 0.3338, 0.574], ["O", 0.2052, 0.4442, 0.5453], ["O", 0.478, 0.0341, 0.6699], ["O", 0.1544, 0.0177, 0.8626], ["O", 0.8908, 0.8859, 0.58], ["O", 0.9995, 0.9917, 0.6526], ["Al", 0.8312, 0.4658, 0.5778], ["O", 0.3056, 0.6521, 0.5532], ["Ti", 0.2922, 0.677, 0.8196], ["Al", 0.587, 0.2563, 0.9018], ["O", 0.8294, 0.6189, 0.5593], ["Ti", 0.551, 0.2892, 0.7415], ["Al", 0.0101, 0.7657, 0.8116], ["Al", 0.702, 0.5524, 0.7986], ["Al", 0.1554, 0.9318, 0.6623], ["Al", 0.5265, 0.0155, 0.8532], ["O", 0.5773, 0.1767, 0.5617], ["O", 0.7969, 0.6295, 0.7083], ["O", 0.6422, 0.2859, 0.6252], ["Al", 0.9092, 0.0062, 0.5438], ["O", 0.9166, 0.3786, 0.6969], ["O", 0.6392, 0.1218, 0.8716], ["O", 0.6199, 0.8582, 0.727], ["O", 0.0453, 0.0225, 0.7548], ["O", 0.4983, 0.2576, 0.9482], ["O", 0.1094, 0.8267, 0.7056], ["Al", 0.1579, 0.1318, 0.7384], ["O", 0.0302, 0.5277, 0.4882], ["O", 0.1321, 0.1232, 0.4594], ["O", 0.2431, 0.544, 0.7753], ["O", 0.3377, 0.7594, 0.8673], ["O", 0.6736, 0.3778, 0.7095], ["O", 0.1846, 0.4535, 0.6427], ["O", 0.5447, 0.6253, 0.9006], ["Al", 0.7956, 0.136, 0.8876], ["Al", 0.9058, 0.5213, 0.7267], ["Al", 0.9793, 0.894, 0.7295], ["O", 0.8696, 0.9996, 0.9053], ["O", 0.5468, 0.0145, 0.4889], ["O", 0.208, 0.6932, 0.4761], ["Al", 0.0496, 0.2958, 0.864], ["O", 0.4526, 0.542, 0.6235], ["O", 0.175, 0.774, 0.6348], ["Al", 0.5222, 0.6861, 0.6109], ["O", 0.9396, 0.1705, 0.8609], ["O", 0.0571, 0.381, 0.8146], ["O", 0.9566, 0.9871, 0.4913], ["O", 0.2417, 0.0861, 0.7846], ["Al", 0.9857, 0.1376, 0.6281], ["O", 0.5297, 0.2485, 0.7984], ["O", 0.5609, 0.6434, 0.5547], ["O", 0.4342, 0.791, 0.9667], ["O", 0.6771, 0.7069, 0.7826], ["O", 0.2329, 0.9923, 0.6158], ["O", 0.7665, 0.5128, 0.9423], ["O", 0.6404, 0.1134, 0.9859], ["O", 0.2234, 0.068, 0.6916], ["O", 0.3752, 0.8693, 0.4567], ["O", 0.1726, 0.8044, 0.8009], ["Ti", 0.2687, 0.7993, 0.5836], ["Ti", 0.193, 0.0577, 0.5666], ["Al", 0.4304, 0.5535, 0.5425], ["O", 0.4436, 0.3929, 0.5562], ["Al", 0.1877, 0.3926, 0.7826], ["O", 0.9884, 0.7985, 0.9479], ["Al", 0.8582, 0.8984, 0.6414], ["O", 0.147, 0.3015, 0.7328], ["O", 0.337, 0.5071, 0.9437], ["O", 0.7636, 0.7554, 0.4948], ["O", 0.4339, 0.4435, 0.7173], ["O", 0.6496, 0.7188, 0.639], ["Al", 0.6445, 0.1111, 0.516], ["Al", 0.9327, 0.5002, 0.8337], ["Ti", 0.3637, 0.4527, 0.6612], ["Al", 0.262, 0.1142, 0.8892], ["Ti", 0.6227, 0.0037, 0.6917], ["Al", 0.7116, 0.6149, 0.8989], ["O", 0.3138, 0.2683, 0.482], ["O", 0.0222, 0.6289, 0.8354], ["O", 0.0803, 0.2571, 0.6436], ["O", 0.427, 0.5178, 0.4872], ["Al", 0.9959, 0.0182, 0.8705], ["O", 0.8534, 0.5037, 0.7799], ["O", 0.3192, 0.3245, 0.8039], ["Al", 0.7053, 0.1345, 0.6031], ["Ti", 0.1292, 0.3633, 0.5948], ["O", 0.6166, 0.6451, 0.9874]]}, "structure_after_r2scan": {"lattice_angstrom": [[10.99, 0.0, 0.0], [0.0, 10.99, 0.0], [0.0, 0.0, 31.054]], "sites_fractional": [["Si", 0.0169, 0.026, 0.4462], ["Si", 0.2337, 0.2145, 0.4415], ["Si", 0.9709, 0.4709, 0.4427], ["Si", 0.2717, 0.7671, 0.439], ["Si", 0.4751, 0.9679, 0.4449], ["Si", 0.7672, 0.2694, 0.4405], ["Si", 0.512, 0.5272, 0.4431], ["Si", 0.7298, 0.7245, 0.4442], ["Ge", 0.1241, 0.3674, 0.4017], ["Si", 0.3768, 0.1142, 0.3992], ["Ge", 0.1168, 0.8749, 0.4019], ["Si", 0.3827, 0.633, 0.3959], ["Ge", 0.6152, 0.3733, 0.4012], ["Si", 0.8803, 0.1299, 0.3994], ["Ge", 0.6214, 0.8681, 0.4009], ["Si", 0.8751, 0.6227, 0.4006], ["Si", 0.0008, 0.2494, 0.3532], ["Ge", 0.2469, 0.9966, 0.3537], ["Si", 0.9973, 0.7483, 0.3552], ["Ge", 0.2508, 0.4992, 0.3554], ["Si", 0.4957, 0.246, 0.3549], ["Ge", 0.7522, 0.0001, 0.3558], ["Si", 0.5029, 0.7518, 0.3515], ["Ge", 0.7461, 0.4999, 0.3546], ["Si", 0.1236, 0.1264, 0.3097], ["Si", 0.3764, 0.3736, 0.3097], ["Si", 0.1236, 0.6264, 0.3097], ["Si", 0.3764, 0.8736, 0.3097], ["Si", 0.6236, 0.1264, 0.3097], ["Si", 0.8764, 0.3736, 0.3097], ["Si", 0.6236, 0.6264, 0.3097], ["Si", 0.8764, 0.8736, 0.3097], ["Si", 0.9986, 0.0014, 0.2664], ["Si", 0.2514, 0.2486, 0.2664], ["Si", 0.9986, 0.5014, 0.2664], ["Si", 0.2514, 0.7486, 0.2664], ["Si", 0.4986, 0.0014, 0.2664], ["Si", 0.7514, 0.2486, 0.2664], ["Si", 0.4986, 0.5014, 0.2664], ["Si", 0.7514, 0.7486, 0.2664], ["Ge", 0.1236, 0.3736, 0.2222], ["Si", 0.3764, 0.1264, 0.2222], ["Ge", 0.1236, 0.8736, 0.2222], ["Si", 0.3764, 0.6264, 0.2222], ["Ge", 0.6236, 0.3736, 0.2222], ["Si", 0.8764, 0.1264, 0.2222], ["Ge", 0.6236, 0.8736, 0.2222], ["Si", 0.8764, 0.6264, 0.2222], ["Si", 0.9986, 0.2486, 0.177], ["Ge", 0.2514, 0.0014, 0.177], ["Si", 0.9986, 0.7486, 0.177], ["Ge", 0.2514, 0.5014, 0.177], ["Si", 0.4986, 0.2486, 0.177], ["Ge", 0.7514, 0.0014, 0.177], ["Si", 0.4986, 0.7486, 0.177], ["Ge", 0.7514, 0.5014, 0.177], ["Si", 0.1236, 0.1264, 0.1327], ["Si", 0.3764, 0.3736, 0.1327], ["Si", 0.1236, 0.6264, 0.1327], ["Si", 0.3764, 0.8736, 0.1327], ["Si", 0.6236, 0.1264, 0.1327], ["Si", 0.8764, 0.3736, 0.1327], ["Si", 0.6236, 0.6264, 0.1327], ["Si", 0.8764, 0.8736, 0.1327], ["Si", 0.0045, 0.9962, 0.0884], ["Si", 0.2517, 0.2541, 0.0876], ["Si", 0.0001, 0.5022, 0.0867], ["Si", 0.2488, 0.7542, 0.0884], ["Si", 0.487, 0.0073, 0.0914], ["Si", 0.7512, 0.2518, 0.0893], ["Si", 0.5, 0.4961, 0.0891], ["Si", 0.7532, 0.7482, 0.0899], ["Ge", 0.1293, 0.3778, 0.0406], ["Si", 0.376, 0.1329, 0.0421], ["Ge", 0.1304, 0.8779, 0.0382], ["Si", 0.3748, 0.6245, 0.0483], ["Ge", 0.6226, 0.3703, 0.0415], ["Si", 0.8816, 0.1277, 0.0484], ["Ge", 0.6088, 0.8715, 0.0538], ["Si", 0.8865, 0.6387, 0.0415], ["Si", 0.0099, 0.2358, 0.002], ["Ge", 0.2319, 0.0403, 0.9914], ["Si", 0.0314, 0.7332, 0.9928], ["Ge", 0.2496, 0.5263, 0.9947], ["Si", 0.5304, 0.2147, 0.9977], ["Ge", 0.7319, 0.0054, 0.0142], ["Si", 0.5103, 0.7339, 0.0073], ["Ge", 0.7283, 0.5345, 0.0023], ["O", 0.0678, 0.6916, 0.5579], ["O", 0.3808, 0.101, 0.8521], ["O", 0.9725, 0.9054, 0.8285], ["O", 0.936, 0.4018, 0.883], ["O", 0.1686, 0.24, 0.8852], ["Al", 0.8449, 0.3754, 0.9279], ["O", 0.8255, 0.8712, 0.6989], ["O", 0.3583, 0.2764, 0.6542], ["O", 0.5488, 0.4713, 0.7895], ["O", 0.775, 0.4756, 0.6323], ["O", 0.9666, 0.3972, 0.5808], ["Al", 0.3019, 0.3165, 0.5337], ["O", 0.4039, 0.6958, 0.7754], ["Al", 0.4444, 0.3917, 0.822], ["O", 0.9048, 0.77, 0.764], ["O", 0.2236, 0.2156, 0.5683], ["Al", 0.129, 0.9563, 0.8065], ["O", 0.2874, 0.6042, 0.6931], ["O", 0.7611, 0.0661, 0.5515], ["Al", 0.835, 0.8471, 0.9323], ["O", 0.7058, 0.9869, 0.6371], ["O", 0.4074, 0.7922, 0.6047], ["O", 0.83, 0.1883, 0.6304], ["Al", 0.5352, 0.7997, 0.776], ["Al", 0.7546, 0.7588, 0.7368], ["O", 0.3919, 0.1778, 0.7342], ["Ti", 0.145, 0.5942, 0.5195], ["O", 0.688, 0.3998, 0.5525], ["O", 0.1305, 0.6302, 0.9791], ["O", 0.9312, 0.3106, 0.9673], ["O", 0.5129, 0.9311, 0.8044], ["O", 0.7556, 0.8951, 0.9757], ["O", 0.8643, 0.3742, 0.4572], ["Al", 0.0663, 0.3697, 0.6852], ["O", 0.5272, 0.8951, 0.8926], ["Al", 0.3516, 0.1318, 0.6805], ["Ti", 0.4502, 0.768, 0.909], ["Al", 0.6887, 0.6448, 0.5229], ["O", 0.8905, 0.7171, 0.634], ["O", 0.6276, 0.1298, 0.7183], ["O", 0.7371, 0.2649, 0.9124], ["Al", 0.9223, 0.7195, 0.5776], ["Al", 0.1408, 0.666, 0.6839], ["O", 0.2259, 0.9059, 0.5409], ["O", 0.4981, 0.3673, 0.8762], ["O", 0.1003, 0.1361, 0.9802], ["O", 0.3529, 0.523, 0.8474], ["O", 0.7041, 0.2044, 0.4805], ["Al", 0.766, 0.6276, 0.6519], ["Al", 0.3635, 0.1611, 0.7958], ["O", 0.7486, 0.5296, 0.8519], ["Ti", 0.7519, 0.3277, 0.6646], ["O", 0.0423, 0.5428, 0.7047], ["O", 0.0128, 0.0796, 0.573], ["Al", 0.3588, 0.5648, 0.7419], ["Al", 0.4174, 0.4955, 0.9], ["O", 0.7619, 0.745, 0.9007], ["O", 0.6357, 0.6065, 0.4648], ["O", 0.2865, 0.034, 0.9379], ["Al", 0.5694, 0.3191, 0.576], ["O", 0.1922, 0.4323, 0.5454], ["O", 0.4619, 0.0193, 0.6688], ["O", 0.1422, 0.0073, 0.8625], ["O", 0.8805, 0.873, 0.5789], ["O", 0.9858, 0.979, 0.6524], ["Al", 0.8168, 0.4547, 0.5762], ["O", 0.3014, 0.636, 0.5538], ["Ti", 0.281, 0.6672, 0.8204], ["Al", 0.5761, 0.2489, 0.9029], ["O", 0.8171, 0.6088, 0.5568], ["Ti", 0.5385, 0.2697, 0.7392], ["Al", 0.9957, 0.7554, 0.8113], ["Al", 0.6869, 0.5446, 0.7992], ["Al", 0.1423, 0.9186, 0.6619], ["Al", 0.5144, 0.0066, 0.8529], ["O", 0.5669, 0.1632, 0.5626], ["O", 0.7845, 0.6174, 0.7077], ["O", 0.6265, 0.2692, 0.6276], ["Al", 0.8992, 0.9942, 0.5423], ["O", 0.9039, 0.3665, 0.6966], ["O", 0.6257, 0.1141, 0.872], ["O", 0.606, 0.847, 0.7263], ["O", 0.0314, 0.0104, 0.7541], ["O", 0.4911, 0.2577, 0.9499], ["O", 0.0953, 0.8136, 0.7052], ["Al", 0.1433, 0.1199, 0.7383], ["O", 0.0234, 0.5247, 0.4881], ["O", 0.1293, 0.1189, 0.4606], ["O", 0.2324, 0.5328, 0.7758], ["O", 0.3277, 0.7504, 0.8671], ["O", 0.6618, 0.3626, 0.7097], ["O", 0.1727, 0.442, 0.6429], ["O", 0.5342, 0.6153, 0.9009], ["Al", 0.783, 0.1268, 0.8875], ["Al", 0.8924, 0.5086, 0.7267], ["Al", 0.9655, 0.8825, 0.7285], ["O", 0.8577, 0.9904, 0.9044], ["O", 0.5387, 0.0109, 0.489], ["O", 0.2081, 0.6873, 0.4772], ["Al", 0.0354, 0.2868, 0.8631], ["O", 0.4501, 0.5316, 0.6269], ["O", 0.1685, 0.7625, 0.6354], ["Al", 0.515, 0.6753, 0.6112], ["O", 0.926, 0.1609, 0.8599], ["O", 0.0429, 0.3721, 0.8139], ["O", 0.9547, 0.9805, 0.4909], ["O", 0.2278, 0.0751, 0.7845], ["Al", 0.9749, 0.1257, 0.6277], ["O", 0.5179, 0.2396, 0.7963], ["O", 0.5561, 0.6347, 0.555], ["O", 0.4305, 0.7862, 0.9667], ["O", 0.6647, 0.699, 0.7823], ["O", 0.2176, 0.9868, 0.6163], ["O", 0.7574, 0.5039, 0.943], ["O", 0.6349, 0.1143, 0.9875], ["O", 0.2096, 0.0539, 0.6921], ["O", 0.3698, 0.8669, 0.4578], ["O", 0.1594, 0.7928, 0.8012], ["Ti", 0.2605, 0.7826, 0.5832], ["Ti", 0.1821, 0.0457, 0.566], ["Al", 0.4286, 0.5427, 0.5405], ["O", 0.4312, 0.3846, 0.5578], ["Al", 0.1747, 0.3822, 0.7825], ["O", 0.9776, 0.7961, 0.9503], ["Al", 0.8454, 0.8845, 0.6399], ["O", 0.1338, 0.2895, 0.7328], ["O", 0.3284, 0.5045, 0.9451], ["O", 0.7573, 0.766, 0.4942], ["O", 0.4204, 0.4297, 0.7178], ["O", 0.6431, 0.7132, 0.6386], ["Al", 0.6377, 0.1057, 0.5157], ["Al", 0.9162, 0.4901, 0.8337], ["Ti", 0.3532, 0.442, 0.6619], ["Al", 0.2491, 0.1053, 0.8891], ["Ti", 0.6075, 0.9879, 0.6894], ["Al", 0.7011, 0.6052, 0.8999], ["O", 0.3083, 0.264, 0.4827], ["O", 0.0043, 0.6194, 0.8356], ["O", 0.0688, 0.2454, 0.6436], ["O", 0.4318, 0.5084, 0.4861], ["Al", 0.9835, 0.0095, 0.8699], ["O", 0.837, 0.4926, 0.7798], ["O", 0.3067, 0.3134, 0.8036], ["Al", 0.6948, 0.1232, 0.6026], ["Ti", 0.1168, 0.3539, 0.5944], ["O", 0.6139, 0.6428, 0.9879]]}, "definitions": "The barrier for holes is the channel's valence edge less the insulator's, and that for electrons is the insulator's conduction edge less the channel's. By our own rule, the glass's valence edge passes over one filled level for every 20 anions, which in oxides usually puts it 0.2 to 0.7 eV under the highest, and with nitrogen can put it further. Its conduction edge passes over up to as many empty levels that are spread over fewer than ten atoms.", "notes_on_the_results": {"why_null": "Most of this design's stacks have no gap, so charge can cross their interfaces and pin the line-up. The mean barriers are left null, as are those of each stack with no gap."}, "run_times": ["r²SCAN and HSE06 on the channel's crystal in our DFT code (8 atoms): 120 s on 16 vCPUs (Intel Xeon).", "melt, quench and vibrations of the glass with PET-MAD, 6 runs (117 atoms): 1,139 to 1,204 s each on 4 vCPUs (Intel Xeon).", "r²SCAN relaxation of the glass in our DFT code, 6 runs (117 atoms): 172 to 680 s each on 16 vCPUs (AMD EPYC, Intel Xeon).", "levels of the glass in our DFT code, once with HSE06 and twice with dielectric-dependent PBE0, 6 runs (117 atoms): 210 to 465 s each on 16 vCPUs (AMD EPYC).", "melt and quench of the insulator on the channel with PET-MAD, 10 runs (234 atoms): 665 to 1,582 s each on 16 vCPUs (AMD EPYC, Intel Xeon).", "r²SCAN relaxation of the stack in our DFT code, 10 runs (234 atoms): 103 to 419 s each on 16 vCPUs (AMD EPYC, Intel Xeon)."]}